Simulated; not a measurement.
{"series": "Ions by the loss of Cl from MCl3, in the gas", "what_changes": "the central atom, M", "about": "These values are gathered from the members' own records, and the series may have further members that aren't given here. A pair of members is compared in the methods that have both. The methods disagree on it if two put it in opposite orders, each by more than any stated margin, and it's otherwise too close to tell if one is within that margin. Signs are counted likewise. A percentage is null where the mean size is within the margin. Agreement between methods doesn't show that they're right.", "quantities": [{"quantity": "the threshold at 0 K of dissociative attachment, with the electron on what is lost, in eV", "methods_and_checks": ["A threshold is the least energy that an electron has to bring for the parts at rest, with no barrier or resonance calculated, and a negative one means that the step gives out energy. Single points in PySCF, in a triple-zeta basis with diffuse functions (quadruple zeta for CCSD(T)), on ωB97X-D3(BJ) structures, with a shared spin–orbit shift and, unless the value is vertical, zero-point energy. A member may never have been made. Each ion has the lowest form that any start reached. Other isomers weren't searched for, and may lie lower. Thresholds of attachment aren't checked against measurements."], "members": [{"member": "e⁻ + ScCl3 → ScCl2 + Cl⁻", "note": "ωB97M-V is 0.43 eV from CCSD(T) for this value, so the main value is unsure.", "ωB97M-V": 1.51, "PBE0-D3(BJ)": 1.68, "r²SCAN-D4": 1.71, "B2GP-PLYP-D3(BJ)": 1.8, "CCSD(T)": 1.93}, {"member": "e⁻ + YCl3 → YCl2 + Cl⁻", "ωB97M-V": 1.76, "PBE0-D3(BJ)": 1.72, "r²SCAN-D4": 1.75, "B2GP-PLYP-D3(BJ)": 1.72, "CCSD(T)": 1.78}, {"member": "e⁻ + LaCl3 → LaCl2 + Cl⁻", "ωB97M-V": 1.81, "PBE0-D3(BJ)": 1.71, "r²SCAN-D4": 1.69, "B2GP-PLYP-D3(BJ)": 1.72, "CCSD(T)": 1.75}, {"member": "e⁻ + LuCl3 → LuCl2 + Cl⁻", "ωB97M-V": 1.64, "PBE0-D3(BJ)": 1.58, "r²SCAN-D4": 1.66, "B2GP-PLYP-D3(BJ)": 1.62, "CCSD(T)": 1.63}, {"member": "e⁻ + TiCl3 → TiCl2 + Cl⁻", "ωB97M-V": 0.8, "PBE0-D3(BJ)": 0.94, "r²SCAN-D4": 1.13, "B2GP-PLYP-D3(BJ)": 0.96, "CCSD(T)": 1.04}, {"member": "e⁻ + ZrCl3 → ZrCl2 + Cl⁻", "ωB97M-V": 1.68, "PBE0-D3(BJ)": 1.69, "r²SCAN-D4": 1.72, "B2GP-PLYP-D3(BJ)": 1.78, "CCSD(T)": 1.76}, {"member": "e⁻ + HfCl3 → HfCl2 + Cl⁻", "note": "In the reference determinant of CCSD(T), HfCl2 is a mixture of spins (⟨S²⟩ is 0.51, against 0.00 for a pure singlet), which makes CCSD(T) and B2GP-PLYP-D3(BJ) less sure.", "ωB97M-V": 1.46, "PBE0-D3(BJ)": 1.72, "r²SCAN-D4": 1.85, "B2GP-PLYP-D3(BJ)": 1.7, "CCSD(T)": 1.57}, {"member": "e⁻ + NbCl3 → NbCl2 + Cl⁻", "ωB97M-V": 0.73, "PBE0-D3(BJ)": 0.77, "r²SCAN-D4": 0.82, "B2GP-PLYP-D3(BJ)": 0.8, "CCSD(T)": 0.73}, {"member": "e⁻ + TaCl3 → TaCl2 + Cl⁻", "note": "The methods disagree on the spin of TaCl3: the triplet is lower in PBE0-D3(BJ), by up to 0.03 eV. The relaxed TaCl3 is taken as the singlet in every method. The methods disagree on the spin of TaCl2: the doublet is lower in ωB97M-V, by up to 0.03 eV. The relaxed TaCl2 is taken as the quartet in every method. Its own record has more doubts.", "ωB97M-V": 1.38, "PBE0-D3(BJ)": 1.23, "r²SCAN-D4": 1.34, "B2GP-PLYP-D3(BJ)": 1.36, "CCSD(T)": 1.27}, {"member": "e⁻ + CrCl3 → CrCl2 + Cl⁻", "ωB97M-V": -0.76, "PBE0-D3(BJ)": -0.57, "r²SCAN-D4": -0.28, "B2GP-PLYP-D3(BJ)": -0.64, "CCSD(T)": -0.59}, {"member": "e⁻ + MoCl3 → MoCl2 + Cl⁻", "ωB97M-V": 0.35, "PBE0-D3(BJ)": 0.43, "r²SCAN-D4": 0.47, "B2GP-PLYP-D3(BJ)": 0.48, "CCSD(T)": 0.41}, {"member": "e⁻ + WCl3 → WCl2 + Cl⁻", "note": "The triplet of WCl2 lies too close to its quintet to be sure of its spin.", "ωB97M-V": 0.87, "PBE0-D3(BJ)": 0.92, "r²SCAN-D4": 0.95, "B2GP-PLYP-D3(BJ)": 0.99, "CCSD(T)": 0.85}, {"member": "e⁻ + MnCl3 → MnCl2 + Cl⁻", "ωB97M-V": -1.98, "PBE0-D3(BJ)": -1.78, "r²SCAN-D4": -1.34, "B2GP-PLYP-D3(BJ)": -2.03, "CCSD(T)": -2.02}, {"member": "e⁻ + ReCl3 → ReCl2 + Cl⁻", "ωB97M-V": -0.26, "PBE0-D3(BJ)": -0.19, "r²SCAN-D4": -0.08, "B2GP-PLYP-D3(BJ)": -0.17, "CCSD(T)": -0.38}, {"member": "e⁻ + FeCl3 → FeCl2 + Cl⁻", "note": "ωB97M-V is 0.35 eV from CCSD(T) for this value, so the main value is unsure.", "ωB97M-V": -1.44, "PBE0-D3(BJ)": -1.13, "r²SCAN-D4": -0.64, "B2GP-PLYP-D3(BJ)": -1.35, "CCSD(T)": -1.08}, {"member": "e⁻ + RuCl3 → RuCl2 + Cl⁻", "ωB97M-V": -1.29, "PBE0-D3(BJ)": -1.08, "r²SCAN-D4": -0.78, "B2GP-PLYP-D3(BJ)": -1.09, "CCSD(T)": -1.19}, {"member": "e⁻ + OsCl3 → OsCl2 + Cl⁻", "ωB97M-V": -0.64, "PBE0-D3(BJ)": -0.27, "r²SCAN-D4": 0.1, "B2GP-PLYP-D3(BJ)": -0.39, "CCSD(T)": -0.55}, {"member": "e⁻ + CoCl3 → CoCl2 + Cl⁻", "ωB97M-V": -1.98, "PBE0-D3(BJ)": -1.58, "r²SCAN-D4": -1.04, "B2GP-PLYP-D3(BJ)": -1.86, "CCSD(T)": -1.7}, {"member": "e⁻ + RhCl3 → RhCl2 + Cl⁻", "note": "The methods disagree on the spin of RhCl3: the triplet is lower in PBE0-D3(BJ) and r²SCAN-D4, by up to 0.24 eV. The relaxed RhCl3 is taken as the singlet in every method. The methods disagree on the spin of RhCl3: the quintet is lower in r²SCAN-D4, by up to 0.02 eV. The relaxed RhCl3 is taken as the singlet in every method.", "ωB97M-V": -1.65, "PBE0-D3(BJ)": -1.52, "r²SCAN-D4": -1.26, "B2GP-PLYP-D3(BJ)": -1.27, "CCSD(T)": -1.46}, {"member": "e⁻ + IrCl3 → IrCl2 + Cl⁻", "ωB97M-V": -1.25, "PBE0-D3(BJ)": -0.95, "r²SCAN-D4": -0.84, "B2GP-PLYP-D3(BJ)": -1.02, "CCSD(T)": -1.13}, {"member": "e⁻ + PtCl3 → PtCl2 + Cl⁻", "ωB97M-V": -1.75, "PBE0-D3(BJ)": -1.6, "r²SCAN-D4": -1.57, "B2GP-PLYP-D3(BJ)": -1.6, "CCSD(T)": -1.72}, {"member": "e⁻ + AuCl3 → AuCl2 + Cl⁻", "ωB97M-V": -2.29, "PBE0-D3(BJ)": -2.26, "r²SCAN-D4": -2.25, "B2GP-PLYP-D3(BJ)": -2.22, "CCSD(T)": -2.21}, {"member": "e⁻ + BCl3 → BCl2 + Cl⁻", "ωB97M-V": 1.58, "PBE0-D3(BJ)": 1.49, "r²SCAN-D4": 1.37, "B2GP-PLYP-D3(BJ)": 1.5, "CCSD(T)": 1.52}, {"member": "e⁻ + AlCl3 → AlCl2 + Cl⁻", "ωB97M-V": 1.42, "PBE0-D3(BJ)": 1.29, "r²SCAN-D4": 1.29, "B2GP-PLYP-D3(BJ)": 1.37, "CCSD(T)": 1.44}, {"member": "e⁻ + InCl3 → InCl2 + Cl⁻", "ωB97M-V": 0.1, "PBE0-D3(BJ)": 0.07, "r²SCAN-D4": 0.03, "B2GP-PLYP-D3(BJ)": 0.08, "CCSD(T)": 0.15}, {"member": "e⁻ + SiCl3 → SiCl2 + Cl⁻", "ωB97M-V": -0.88, "PBE0-D3(BJ)": -0.53, "r²SCAN-D4": -0.43, "B2GP-PLYP-D3(BJ)": -0.67, "CCSD(T)": -0.75}, {"member": "e⁻ + GeCl3 → GeCl2 + Cl⁻", "ωB97M-V": -1.7, "PBE0-D3(BJ)": -1.49, "r²SCAN-D4": -1.45, "B2GP-PLYP-D3(BJ)": -1.6, "CCSD(T)": -1.64}, {"member": "e⁻ + SnCl3 → SnCl2 + Cl⁻", "ωB97M-V": -1.74, "PBE0-D3(BJ)": -1.61, "r²SCAN-D4": -1.56, "B2GP-PLYP-D3(BJ)": -1.77, "CCSD(T)": -1.76}, {"member": "e⁻ + PbCl3 → PbCl2 + Cl⁻", "ωB97M-V": -2.51, "PBE0-D3(BJ)": -2.34, "r²SCAN-D4": -2.29, "B2GP-PLYP-D3(BJ)": -2.52, "CCSD(T)": -2.55}, {"member": "e⁻ + NCl3 → NCl2 + Cl⁻", "ωB97M-V": -2.11, "PBE0-D3(BJ)": -2.16, "r²SCAN-D4": -2.28, "B2GP-PLYP-D3(BJ)": -2.13, "CCSD(T)": -2.07}, {"member": "e⁻ + PCl3 → PCl2 + Cl⁻", "ωB97M-V": -0.27, "PBE0-D3(BJ)": -0.28, "r²SCAN-D4": -0.34, "B2GP-PLYP-D3(BJ)": -0.33, "CCSD(T)": -0.3}, {"member": "e⁻ + AsCl3 → AsCl2 + Cl⁻", "ωB97M-V": -0.44, "PBE0-D3(BJ)": -0.37, "r²SCAN-D4": -0.4, "B2GP-PLYP-D3(BJ)": -0.41, "CCSD(T)": -0.4}, {"member": "e⁻ + BiCl3 → BiCl2 + Cl⁻", "ωB97M-V": -0.54, "PBE0-D3(BJ)": -0.43, "r²SCAN-D4": -0.44, "B2GP-PLYP-D3(BJ)": -0.46, "CCSD(T)": -0.48}, {"member": "e⁻ + SCl3 → SCl2 + Cl⁻", "ωB97M-V": -2.93, "PBE0-D3(BJ)": -2.56, "r²SCAN-D4": -2.4, "B2GP-PLYP-D3(BJ)": -2.81, "CCSD(T)": -2.92}, {"member": "e⁻ + SeCl3 → SeCl2 + Cl⁻", "ωB97M-V": -2.57, "PBE0-D3(BJ)": -2.23, "r²SCAN-D4": -2.09, "B2GP-PLYP-D3(BJ)": -2.45, "CCSD(T)": -2.57}, {"member": "e⁻ + TeCl3 → TeCl2 + Cl⁻", "ωB97M-V": -2.05, "PBE0-D3(BJ)": -1.76, "r²SCAN-D4": -1.65, "B2GP-PLYP-D3(BJ)": -1.94, "CCSD(T)": -2.03}, {"member": "e⁻ + ICl3 → ICl2 + Cl⁻", "ωB97M-V": -2.01, "PBE0-D3(BJ)": -1.91, "r²SCAN-D4": -1.97, "B2GP-PLYP-D3(BJ)": -1.98, "CCSD(T)": -1.91}], "agreement": {"margin": 0.05, "all methods": {"on_each_member's_sign": {"agree": 35, "disagree": 1, "too_close_to_tell": 1}, "on_each_pair's_order": {"agree": 603, "disagree": 40, "too_close_to_tell": 23}}, "PBE0-D3(BJ) against ωB97M-V": {"on_each_member's_sign": {"agree": 37, "disagree": 0}, "on_each_pair's_order": {"agree": 628, "disagree": 7, "too_close_to_tell": 31}, "mean_difference": 0.124, "mean_absolute_difference_as_percent_of_the_mean_size": 11.3, "mean_absolute_difference_in_changes_between_members_as_percent_of_their_mean_size": 10.2}, "r²SCAN-D4 against ωB97M-V": {"on_each_member's_sign": {"agree": 35, "disagree": 1, "too_close_to_tell": 1}, "on_each_pair's_order": {"agree": 610, "disagree": 27, "too_close_to_tell": 29}, "mean_difference": 0.228, "mean_absolute_difference_as_percent_of_the_mean_size": 19.4, "mean_absolute_difference_in_changes_between_members_as_percent_of_their_mean_size": 18.4}, "B2GP-PLYP-D3(BJ) against ωB97M-V": {"on_each_member's_sign": {"agree": 37, "disagree": 0}, "on_each_pair's_order": {"agree": 632, "disagree": 12, "too_close_to_tell": 22}, "mean_difference": 0.0843, "mean_absolute_difference_as_percent_of_the_mean_size": 7.9, "mean_absolute_difference_in_changes_between_members_as_percent_of_their_mean_size": 7.3}, "CCSD(T) against ωB97M-V": {"on_each_member's_sign": {"agree": 37, "disagree": 0}, "on_each_pair's_order": {"agree": 632, "disagree": 8, "too_close_to_tell": 26}, "mean_difference": 0.0641, "mean_absolute_difference_as_percent_of_the_mean_size": 6.5, "mean_absolute_difference_in_changes_between_members_as_percent_of_their_mean_size": 7.2}}}, {"quantity": "the threshold at 0 K of dissociative ionisation, in eV", "methods_and_checks": ["A threshold is the least energy that an electron has to bring for the parts at rest, with no barrier or resonance calculated, and a negative one means that the step gives out energy. Single points in PySCF, in a triple-zeta basis with diffuse functions (quadruple zeta for CCSD(T)), on ωB97X-D3(BJ) structures, with a shared spin–orbit shift and, unless the value is vertical, zero-point energy. A member may never have been made. Each ion has the lowest form that any start reached. Other isomers weren't searched for, and may lie lower. The check that follows covers only the members that are marked as within it. On 16 measured thresholds of dissociative ionisation (of halomethanes, three hydrides and three carbonyls), ωB97M-V is off by a mean of 0.25 eV (2.1%), which passes the limit of 3% that was set beforehand, as do its trends."], "members": [{"member": "e⁻ + ScCl3 → ScCl2⁺ + Cl + 2 e⁻", "ωB97M-V": 12.27, "PBE0-D3(BJ)": 12.21, "r²SCAN-D4": 12.22, "B2GP-PLYP-D3(BJ)": 12.32, "CCSD(T)": 12.38}, {"member": "e⁻ + YCl3 → YCl2⁺ + Cl + 2 e⁻", "ωB97M-V": 11.91, "PBE0-D3(BJ)": 11.81, "r²SCAN-D4": 11.84, "B2GP-PLYP-D3(BJ)": 11.86, "CCSD(T)": 11.94}, {"member": "e⁻ + LaCl3 → LaCl2⁺ + Cl + 2 e⁻", "ωB97M-V": 11.25, "PBE0-D3(BJ)": 11.17, "r²SCAN-D4": 11.19, "B2GP-PLYP-D3(BJ)": 11.19, "CCSD(T)": 11.21}, {"member": "e⁻ + LuCl3 → LuCl2⁺ + Cl + 2 e⁻", "ωB97M-V": 12.18, "PBE0-D3(BJ)": 12.1, "r²SCAN-D4": 12.19, "B2GP-PLYP-D3(BJ)": 12.14, "CCSD(T)": 12.12}, {"member": "e⁻ + ZrCl3 → ZrCl2⁺ + Cl + 2 e⁻", "ωB97M-V": 12.47, "PBE0-D3(BJ)": 12.44, "r²SCAN-D4": 12.49, "B2GP-PLYP-D3(BJ)": 12.52, "CCSD(T)": 12.54}, {"member": "e⁻ + HfCl3 → HfCl2⁺ + Cl + 2 e⁻", "ωB97M-V": 12.71, "PBE0-D3(BJ)": 12.64, "r²SCAN-D4": 12.76, "B2GP-PLYP-D3(BJ)": 12.68, "CCSD(T)": 12.71}, {"member": "e⁻ + NbCl3 → NbCl2⁺ + Cl + 2 e⁻", "ωB97M-V": 12.34, "PBE0-D3(BJ)": 12.34, "r²SCAN-D4": 12.39, "B2GP-PLYP-D3(BJ)": 12.34, "CCSD(T)": 12.38}, {"member": "e⁻ + TaCl3 → TaCl2⁺ + Cl + 2 e⁻", "note": "The methods disagree on the spin of TaCl3: the triplet is lower in PBE0-D3(BJ), by up to 0.03 eV. The relaxed TaCl3 is taken as the singlet in every method. In ωB97M-V, TaCl3 is a mixture of spins (⟨S²⟩ is 0.43, against 0.00 for a pure singlet), and no energy is corrected for that.", "ωB97M-V": 12.68, "PBE0-D3(BJ)": 12.51, "r²SCAN-D4": 12.61, "B2GP-PLYP-D3(BJ)": 12.58, "CCSD(T)": 12.61}, {"member": "e⁻ + CrCl3 → CrCl2⁺ + Cl + 2 e⁻", "ωB97M-V": 12.64, "PBE0-D3(BJ)": 12.62, "r²SCAN-D4": 12.62, "B2GP-PLYP-D3(BJ)": 12.52, "CCSD(T)": 12.58}, {"member": "e⁻ + MoCl3 → MoCl2⁺ + Cl + 2 e⁻", "ωB97M-V": 12.62, "PBE0-D3(BJ)": 12.59, "r²SCAN-D4": 12.57, "B2GP-PLYP-D3(BJ)": 12.55, "CCSD(T)": 12.55}, {"member": "e⁻ + WCl3 → WCl2⁺ + Cl + 2 e⁻", "ωB97M-V": 12.5, "PBE0-D3(BJ)": 12.45, "r²SCAN-D4": 12.44, "B2GP-PLYP-D3(BJ)": 12.41, "CCSD(T)": 12.35}, {"member": "e⁻ + MnCl3 → MnCl2⁺ + Cl + 2 e⁻", "note": "In the reference determinant of CCSD(T), MnCl2⁺ is a mixture of spins (⟨S²⟩ is 6.48, against 6.00 for a pure quintet), which makes CCSD(T) and B2GP-PLYP-D3(BJ) less sure.", "ωB97M-V": 12.36, "PBE0-D3(BJ)": 12.33, "r²SCAN-D4": 12.46, "B2GP-PLYP-D3(BJ)": 12.45, "CCSD(T)": 12.37}, {"member": "e⁻ + ReCl3 → ReCl2⁺ + Cl + 2 e⁻", "ωB97M-V": 12.2, "PBE0-D3(BJ)": 12.15, "r²SCAN-D4": 12.17, "B2GP-PLYP-D3(BJ)": 12.14, "CCSD(T)": 12.13}, {"member": "e⁻ + FeCl3 → FeCl2⁺ + Cl + 2 e⁻", "ωB97M-V": 12.52, "PBE0-D3(BJ)": 12.45, "r²SCAN-D4": 12.54, "B2GP-PLYP-D3(BJ)": 12.43, "CCSD(T)": 12.54}, {"member": "e⁻ + RuCl3 → RuCl2⁺ + Cl + 2 e⁻", "ωB97M-V": 12.07, "PBE0-D3(BJ)": 12.09, "r²SCAN-D4": 12.22, "B2GP-PLYP-D3(BJ)": 12.06, "CCSD(T)": 12.11}, {"member": "e⁻ + CoCl3 → CoCl2⁺ + Cl + 2 e⁻", "ωB97M-V": 12.43, "PBE0-D3(BJ)": 12.33, "r²SCAN-D4": 12.49, "B2GP-PLYP-D3(BJ)": 12.27, "CCSD(T)": 12.43}, {"member": "e⁻ + RhCl3 → RhCl2⁺ + Cl + 2 e⁻", "note": "The methods disagree on the spin of RhCl3: the triplet is lower in PBE0-D3(BJ) and r²SCAN-D4, by up to 0.24 eV. The relaxed RhCl3 is taken as the singlet in every method. The methods disagree on the spin of RhCl3: the quintet is lower in r²SCAN-D4, by up to 0.02 eV. The relaxed RhCl3 is taken as the singlet in every method. Its own record has more doubts.", "ωB97M-V": 12.28, "PBE0-D3(BJ)": 12.0, "r²SCAN-D4": 11.99, "B2GP-PLYP-D3(BJ)": 12.15, "CCSD(T)": 12.19}, {"member": "e⁻ + IrCl3 → IrCl2⁺ + Cl + 2 e⁻", "ωB97M-V": 12.41, "PBE0-D3(BJ)": 12.34, "r²SCAN-D4": 12.45, "B2GP-PLYP-D3(BJ)": 12.38, "CCSD(T)": 12.37}, {"member": "e⁻ + PtCl3 → PtCl2⁺ + Cl + 2 e⁻", "ωB97M-V": 12.39, "PBE0-D3(BJ)": 12.31, "r²SCAN-D4": 12.44, "B2GP-PLYP-D3(BJ)": 12.33, "CCSD(T)": 12.42}, {"member": "e⁻ + AuCl3 → AuCl2⁺ + Cl + 2 e⁻", "note": "The singlet of AuCl2⁺ lies too close to its triplet to be sure of its spin.", "ωB97M-V": 12.13, "PBE0-D3(BJ)": 11.97, "r²SCAN-D4": 11.77, "B2GP-PLYP-D3(BJ)": 12.2, "CCSD(T)": 12.15}, {"member": "e⁻ + BCl3 → BCl2⁺ + Cl + 2 e⁻", "ωB97M-V": 12.37, "PBE0-D3(BJ)": 12.46, "r²SCAN-D4": 12.42, "B2GP-PLYP-D3(BJ)": 12.31, "CCSD(T)": 12.39}, {"member": "e⁻ + AlCl3 → AlCl2⁺ + Cl + 2 e⁻", "ωB97M-V": 12.74, "PBE0-D3(BJ)": 12.75, "r²SCAN-D4": 12.82, "B2GP-PLYP-D3(BJ)": 12.69, "CCSD(T)": 12.79}, {"member": "e⁻ + InCl3 → InCl2⁺ + Cl + 2 e⁻", "ωB97M-V": 11.78, "PBE0-D3(BJ)": 11.73, "r²SCAN-D4": 11.84, "B2GP-PLYP-D3(BJ)": 11.72, "CCSD(T)": 11.8}, {"member": "e⁻ + SiCl3 → SiCl2⁺ + Cl + 2 e⁻", "ωB97M-V": 12.33, "PBE0-D3(BJ)": 12.45, "r²SCAN-D4": 12.47, "B2GP-PLYP-D3(BJ)": 12.33, "CCSD(T)": 12.4}, {"member": "e⁻ + GeCl3 → GeCl2⁺ + Cl + 2 e⁻", "ωB97M-V": 12.02, "PBE0-D3(BJ)": 12.06, "r²SCAN-D4": 12.12, "B2GP-PLYP-D3(BJ)": 11.99, "CCSD(T)": 12.04}, {"member": "e⁻ + SnCl3 → SnCl2⁺ + Cl + 2 e⁻", "ωB97M-V": 11.79, "PBE0-D3(BJ)": 11.76, "r²SCAN-D4": 11.83, "B2GP-PLYP-D3(BJ)": 11.71, "CCSD(T)": 11.77}, {"member": "e⁻ + PbCl3 → PbCl2⁺ + Cl + 2 e⁻", "ωB97M-V": 11.06, "PBE0-D3(BJ)": 11.03, "r²SCAN-D4": 11.11, "B2GP-PLYP-D3(BJ)": 10.94, "CCSD(T)": 11.01}, {"member": "e⁻ + NCl3 → NCl2⁺ + Cl + 2 e⁻", "ωB97M-V": 11.47, "PBE0-D3(BJ)": 11.46, "r²SCAN-D4": 11.35, "B2GP-PLYP-D3(BJ)": 11.38, "CCSD(T)": 11.45}, {"member": "e⁻ + PCl3 → PCl2⁺ + Cl + 2 e⁻", "ωB97M-V": 11.82, "PBE0-D3(BJ)": 11.94, "r²SCAN-D4": 11.92, "B2GP-PLYP-D3(BJ)": 11.78, "CCSD(T)": 11.81}, {"member": "e⁻ + AsCl3 → AsCl2⁺ + Cl + 2 e⁻", "ωB97M-V": 11.75, "PBE0-D3(BJ)": 11.82, "r²SCAN-D4": 11.83, "B2GP-PLYP-D3(BJ)": 11.71, "CCSD(T)": 11.73}, {"member": "e⁻ + BiCl3 → BiCl2⁺ + Cl + 2 e⁻", "ωB97M-V": 11.43, "PBE0-D3(BJ)": 11.44, "r²SCAN-D4": 11.48, "B2GP-PLYP-D3(BJ)": 11.36, "CCSD(T)": 11.35}, {"member": "e⁻ + SCl3 → SCl2⁺ + Cl + 2 e⁻", "ωB97M-V": 10.09, "PBE0-D3(BJ)": 10.26, "r²SCAN-D4": 10.36, "B2GP-PLYP-D3(BJ)": 10.08, "CCSD(T)": 10.1}, {"member": "e⁻ + SeCl3 → SeCl2⁺ + Cl + 2 e⁻", "ωB97M-V": 10.25, "PBE0-D3(BJ)": 10.42, "r²SCAN-D4": 10.52, "B2GP-PLYP-D3(BJ)": 10.26, "CCSD(T)": 10.24}, {"member": "e⁻ + TeCl3 → TeCl2⁺ + Cl + 2 e⁻", "ωB97M-V": 10.35, "PBE0-D3(BJ)": 10.48, "r²SCAN-D4": 10.56, "B2GP-PLYP-D3(BJ)": 10.33, "CCSD(T)": 10.32}, {"member": "e⁻ + ICl3 → ICl2⁺ + Cl + 2 e⁻", "ωB97M-V": 10.48, "PBE0-D3(BJ)": 10.66, "r²SCAN-D4": 10.78, "B2GP-PLYP-D3(BJ)": 10.51, "CCSD(T)": 10.48}], "agreement": {"margin": 0.05, "all methods": {"on_each_member's_sign": {"agree": 35, "disagree": 0}, "on_each_pair's_order": {"agree": 497, "disagree": 30, "too_close_to_tell": 68}}, "PBE0-D3(BJ) against ωB97M-V": {"on_each_member's_sign": {"agree": 35, "disagree": 0}, "on_each_pair's_order": {"agree": 532, "disagree": 12, "too_close_to_tell": 51}, "mean_difference": -0.0149, "mean_absolute_difference_as_percent_of_the_mean_size": 0.7, "mean_absolute_difference_in_changes_between_members_as_percent_of_their_mean_size": 14.4}, "r²SCAN-D4 against ωB97M-V": {"on_each_member's_sign": {"agree": 35, "disagree": 0}, "on_each_pair's_order": {"agree": 522, "disagree": 12, "too_close_to_tell": 61}, "mean_difference": 0.0334, "mean_absolute_difference_as_percent_of_the_mean_size": 0.8, "mean_absolute_difference_in_changes_between_members_as_percent_of_their_mean_size": 18.3}, "B2GP-PLYP-D3(BJ) against ωB97M-V": {"on_each_member's_sign": {"agree": 35, "disagree": 0}, "on_each_pair's_order": {"agree": 539, "disagree": 4, "too_close_to_tell": 52}, "mean_difference": -0.042, "mean_absolute_difference_as_percent_of_the_mean_size": 0.5, "mean_absolute_difference_in_changes_between_members_as_percent_of_their_mean_size": 8.3}, "CCSD(T) against ωB97M-V": {"on_each_member's_sign": {"agree": 35, "disagree": 0}, "on_each_pair's_order": {"agree": 532, "disagree": 2, "too_close_to_tell": 61}, "mean_difference": -0.00943, "mean_absolute_difference_as_percent_of_the_mean_size": 0.3, "mean_absolute_difference_in_changes_between_members_as_percent_of_their_mean_size": 7.7}}}, {"quantity": "the threshold at 0 K of dissociative attachment, with the electron on what remains, in eV", "methods_and_checks": ["A threshold is the least energy that an electron has to bring for the parts at rest, with no barrier or resonance calculated, and a negative one means that the step gives out energy. Single points in PySCF, in a triple-zeta basis with diffuse functions (quadruple zeta for CCSD(T)), on ωB97X-D3(BJ) structures, with a shared spin–orbit shift and, unless the value is vertical, zero-point energy. A member may never have been made. Each ion has the lowest form that any start reached. Other isomers weren't searched for, and may lie lower. Thresholds of attachment aren't checked against measurements."], "members": [{"member": "e⁻ + ScCl3 → ScCl2⁻ + Cl", "note": "In the reference determinant of CCSD(T), ScCl2⁻ is a mixture of spins (⟨S²⟩ is 0.34, against 0.00 for a pure singlet), which makes CCSD(T) less sure.", "ωB97M-V": 3.53, "PBE0-D3(BJ)": 3.7, "r²SCAN-D4": 3.84, "B2GP-PLYP-D3(BJ)": 3.68, "CCSD(T)": 3.7}, {"member": "e⁻ + YCl3 → YCl2⁻ + Cl", "ωB97M-V": 3.76, "PBE0-D3(BJ)": 3.88, "r²SCAN-D4": 4.13, "B2GP-PLYP-D3(BJ)": 3.71, "CCSD(T)": 3.66}, {"member": "e⁻ + LaCl3 → LaCl2⁻ + Cl", "ωB97M-V": 4.11, "PBE0-D3(BJ)": 4.11, "r²SCAN-D4": 4.07, "B2GP-PLYP-D3(BJ)": 3.97, "CCSD(T)": 3.81}, {"member": "e⁻ + LuCl3 → LuCl2⁻ + Cl", "ωB97M-V": 3.39, "PBE0-D3(BJ)": 3.48, "r²SCAN-D4": 3.76, "B2GP-PLYP-D3(BJ)": 3.41, "CCSD(T)": 3.34}, {"member": "e⁻ + ZrCl3 → ZrCl2⁻ + Cl", "ωB97M-V": 3.72, "PBE0-D3(BJ)": 3.95, "r²SCAN-D4": 3.96, "B2GP-PLYP-D3(BJ)": 3.82, "CCSD(T)": 3.7}, {"member": "e⁻ + HfCl3 → HfCl2⁻ + Cl", "ωB97M-V": 3.79, "PBE0-D3(BJ)": 3.96, "r²SCAN-D4": 4.18, "B2GP-PLYP-D3(BJ)": 3.86, "CCSD(T)": 3.75}, {"member": "e⁻ + NbCl3 → NbCl2⁻ + Cl", "note": "The methods disagree on the spin of NbCl2⁻: the quintet is lower in PBE0-D3(BJ) and r²SCAN-D4, by up to 0.48 eV. The relaxed NbCl2⁻ is taken as the triplet in every method. The methods disagree on the spin of NbCl2⁻: the singlet is lower in r²SCAN-D4, by up to 0.03 eV. The relaxed NbCl2⁻ is taken as the triplet in every method.", "ωB97M-V": 2.85, "PBE0-D3(BJ)": 3.21, "r²SCAN-D4": 3.46, "B2GP-PLYP-D3(BJ)": 3.0, "CCSD(T)": 2.88}, {"member": "e⁻ + TaCl3 → TaCl2⁻ + Cl", "note": "The methods disagree on the spin of TaCl3: the triplet is lower in PBE0-D3(BJ), by up to 0.03 eV. The relaxed TaCl3 is taken as the singlet in every method. The methods disagree on the spin of TaCl2⁻: the singlet is lower in r²SCAN-D4, by up to 0.10 eV. The relaxed TaCl2⁻ is taken as the triplet in every method. Its own record has more doubts.", "ωB97M-V": 3.26, "PBE0-D3(BJ)": 3.41, "r²SCAN-D4": 3.71, "B2GP-PLYP-D3(BJ)": 3.31, "CCSD(T)": 3.17}, {"member": "e⁻ + CrCl3 → CrCl2⁻ + Cl", "ωB97M-V": 0.29, "PBE0-D3(BJ)": 0.37, "r²SCAN-D4": 0.74, "B2GP-PLYP-D3(BJ)": 0.27, "CCSD(T)": 0.44}, {"member": "e⁻ + MoCl3 → MoCl2⁻ + Cl", "ωB97M-V": 1.58, "PBE0-D3(BJ)": 1.57, "r²SCAN-D4": 1.71, "B2GP-PLYP-D3(BJ)": 1.63, "CCSD(T)": 1.48}, {"member": "e⁻ + WCl3 → WCl2⁻ + Cl", "note": "The methods disagree on the spin of WCl2⁻: the sextet is lower in PBE0-D3(BJ) and r²SCAN-D4, by up to 0.41 eV. The relaxed WCl2⁻ is taken as the quartet in every method.", "ωB97M-V": 2.31, "PBE0-D3(BJ)": 2.66, "r²SCAN-D4": 2.87, "B2GP-PLYP-D3(BJ)": 2.47, "CCSD(T)": 2.31}, {"member": "e⁻ + MnCl3 → MnCl2⁻ + Cl", "note": "In the reference determinant of B2GP-PLYP-D3(BJ), MnCl2⁻ is a mixture of spins (⟨S²⟩ is 6.61, against 6.00 for a pure quintet), which makes B2GP-PLYP-D3(BJ) less sure.", "ωB97M-V": -0.02, "PBE0-D3(BJ)": 0.41, "r²SCAN-D4": 0.9, "B2GP-PLYP-D3(BJ)": 0.2, "CCSD(T)": 0.15}, {"member": "e⁻ + ReCl3 → ReCl2⁻ + Cl", "ωB97M-V": 0.89, "PBE0-D3(BJ)": 1.29, "r²SCAN-D4": 1.56, "B2GP-PLYP-D3(BJ)": 1.03, "CCSD(T)": 0.9}, {"member": "e⁻ + FeCl3 → FeCl2⁻ + Cl", "note": "ωB97M-V is 0.46 eV from CCSD(T) for this value, so the main value is unsure. In the reference determinant of B2GP-PLYP-D3(BJ), FeCl2⁻ is a mixture of spins (⟨S²⟩ is 4.17, against 3.75 for a pure quartet), which makes B2GP-PLYP-D3(BJ) less sure.", "ωB97M-V": 0.02, "PBE0-D3(BJ)": 0.48, "r²SCAN-D4": 0.86, "B2GP-PLYP-D3(BJ)": 0.23, "CCSD(T)": 0.48}, {"member": "e⁻ + RuCl3 → RuCl2⁻ + Cl", "ωB97M-V": -0.45, "PBE0-D3(BJ)": -0.03, "r²SCAN-D4": 0.32, "B2GP-PLYP-D3(BJ)": -0.26, "CCSD(T)": -0.32}, {"member": "e⁻ + CoCl3 → CoCl2⁻ + Cl", "note": "In the reference determinant of B2GP-PLYP-D3(BJ), CoCl2⁻ is a mixture of spins (⟨S²⟩ is 2.17, against 2.00 for a pure triplet), which makes B2GP-PLYP-D3(BJ) less sure.", "ωB97M-V": -0.92, "PBE0-D3(BJ)": -0.48, "r²SCAN-D4": 0.01, "B2GP-PLYP-D3(BJ)": -1.05, "CCSD(T)": -0.66}, {"member": "e⁻ + RhCl3 → RhCl2⁻ + Cl", "note": "The methods disagree on the spin of RhCl3: the triplet is lower in PBE0-D3(BJ) and r²SCAN-D4, by up to 0.24 eV. The relaxed RhCl3 is taken as the singlet in every method. The methods disagree on the spin of RhCl3: the quintet is lower in r²SCAN-D4, by up to 0.02 eV. The relaxed RhCl3 is taken as the singlet in every method.", "ωB97M-V": -1.44, "PBE0-D3(BJ)": -1.17, "r²SCAN-D4": -0.87, "B2GP-PLYP-D3(BJ)": -1.22, "CCSD(T)": -1.32}, {"member": "e⁻ + IrCl3 → IrCl2⁻ + Cl", "ωB97M-V": -0.7, "PBE0-D3(BJ)": -0.37, "r²SCAN-D4": -0.15, "B2GP-PLYP-D3(BJ)": -0.57, "CCSD(T)": -0.67}, {"member": "e⁻ + PtCl3 → PtCl2⁻ + Cl", "ωB97M-V": -1.79, "PBE0-D3(BJ)": -1.49, "r²SCAN-D4": -1.23, "B2GP-PLYP-D3(BJ)": -1.67, "CCSD(T)": -1.79}, {"member": "e⁻ + AuCl3 → AuCl2⁻ + Cl", "ωB97M-V": -3.25, "PBE0-D3(BJ)": -2.98, "r²SCAN-D4": -2.71, "B2GP-PLYP-D3(BJ)": -3.19, "CCSD(T)": -3.26}, {"member": "e⁻ + BCl3 → BCl2⁻ + Cl", "ωB97M-V": 3.74, "PBE0-D3(BJ)": 3.85, "r²SCAN-D4": 3.85, "B2GP-PLYP-D3(BJ)": 3.78, "CCSD(T)": 3.61}, {"member": "e⁻ + AlCl3 → AlCl2⁻ + Cl", "ωB97M-V": 2.58, "PBE0-D3(BJ)": 2.58, "r²SCAN-D4": 2.77, "B2GP-PLYP-D3(BJ)": 2.63, "CCSD(T)": 2.62}, {"member": "e⁻ + InCl3 → InCl2⁻ + Cl", "ωB97M-V": 0.38, "PBE0-D3(BJ)": 0.38, "r²SCAN-D4": 0.4, "B2GP-PLYP-D3(BJ)": 0.25, "CCSD(T)": 0.32}, {"member": "e⁻ + SiCl3 → SiCl2⁻ + Cl", "ωB97M-V": 1.63, "PBE0-D3(BJ)": 1.69, "r²SCAN-D4": 1.79, "B2GP-PLYP-D3(BJ)": 1.67, "CCSD(T)": 1.61}, {"member": "e⁻ + GeCl3 → GeCl2⁻ + Cl", "ωB97M-V": 0.47, "PBE0-D3(BJ)": 0.55, "r²SCAN-D4": 0.6, "B2GP-PLYP-D3(BJ)": 0.49, "CCSD(T)": 0.45}, {"member": "e⁻ + SnCl3 → SnCl2⁻ + Cl", "ωB97M-V": 0.25, "PBE0-D3(BJ)": 0.3, "r²SCAN-D4": 0.36, "B2GP-PLYP-D3(BJ)": 0.18, "CCSD(T)": 0.19}, {"member": "e⁻ + PbCl3 → PbCl2⁻ + Cl", "ωB97M-V": -0.72, "PBE0-D3(BJ)": -0.58, "r²SCAN-D4": -0.52, "B2GP-PLYP-D3(BJ)": -0.76, "CCSD(T)": -0.79}, {"member": "e⁻ + NCl3 → NCl2⁻ (as loosely held pieces) + Cl", "note": "NCl2⁻ has 1 stretched or broken N–Cl bond (4.59 Å). Without the long bond, its pieces are NCl (Hirshfeld charge -0.13) and Cl (Hirshfeld charge -0.87). So this value isn't comparable with an intact ion's.", "ωB97M-V": -0.62, "PBE0-D3(BJ)": -0.67, "r²SCAN-D4": -0.83, "B2GP-PLYP-D3(BJ)": -0.77, "CCSD(T)": -0.66}, {"member": "e⁻ + PCl3 → PCl2⁻ + Cl", "ωB97M-V": 1.7, "PBE0-D3(BJ)": 1.76, "r²SCAN-D4": 1.81, "B2GP-PLYP-D3(BJ)": 1.65, "CCSD(T)": 1.59}, {"member": "e⁻ + AsCl3 → AsCl2⁻ + Cl", "note": "The methods disagree on the spin of AsCl2⁻: the triplet is lower in r²SCAN-D4, by up to 0.04 eV. The relaxed AsCl2⁻ is taken as the singlet in every method.", "ωB97M-V": 1.38, "PBE0-D3(BJ)": 1.5, "r²SCAN-D4": 1.56, "B2GP-PLYP-D3(BJ)": 1.4, "CCSD(T)": 1.33}, {"member": "e⁻ + BiCl3 → BiCl2⁻ + Cl", "ωB97M-V": 0.66, "PBE0-D3(BJ)": 0.73, "r²SCAN-D4": 0.73, "B2GP-PLYP-D3(BJ)": 0.66, "CCSD(T)": 0.63}, {"member": "e⁻ + SCl3 → SCl2⁻ + Cl", "ωB97M-V": -1.29, "PBE0-D3(BJ)": -1.15, "r²SCAN-D4": -1.1, "B2GP-PLYP-D3(BJ)": -1.4, "CCSD(T)": -1.4}, {"member": "e⁻ + SeCl3 → SeCl2⁻ + Cl", "ωB97M-V": -1.38, "PBE0-D3(BJ)": -1.18, "r²SCAN-D4": -1.12, "B2GP-PLYP-D3(BJ)": -1.4, "CCSD(T)": -1.42}, {"member": "e⁻ + TeCl3 → TeCl2⁻ + Cl", "ωB97M-V": -1.14, "PBE0-D3(BJ)": -0.95, "r²SCAN-D4": -0.89, "B2GP-PLYP-D3(BJ)": -1.13, "CCSD(T)": -1.13}, {"member": "e⁻ + ICl3 → ICl2⁻ + Cl", "ωB97M-V": -2.9, "PBE0-D3(BJ)": -2.72, "r²SCAN-D4": -2.69, "B2GP-PLYP-D3(BJ)": -2.93, "CCSD(T)": -2.85}], "agreement": {"margin": 0.05, "all methods": {"on_each_member's_sign": {"agree": 31, "disagree": 1, "too_close_to_tell": 3}, "on_each_pair's_order": {"agree": 548, "disagree": 25, "too_close_to_tell": 22}}, "PBE0-D3(BJ) against ωB97M-V": {"on_each_member's_sign": {"agree": 32, "disagree": 0, "too_close_to_tell": 3}, "on_each_pair's_order": {"agree": 570, "disagree": 9, "too_close_to_tell": 16}, "mean_difference": 0.182, "mean_absolute_difference_as_percent_of_the_mean_size": 10.3, "mean_absolute_difference_in_changes_between_members_as_percent_of_their_mean_size": 7.0}, "r²SCAN-D4 against ωB97M-V": {"on_each_member's_sign": {"agree": 31, "disagree": 1, "too_close_to_tell": 3}, "on_each_pair's_order": {"agree": 553, "disagree": 22, "too_close_to_tell": 20}, "mean_difference": 0.348, "mean_absolute_difference_as_percent_of_the_mean_size": 20.1, "mean_absolute_difference_in_changes_between_members_as_percent_of_their_mean_size": 13.1}, "B2GP-PLYP-D3(BJ) against ωB97M-V": {"on_each_member's_sign": {"agree": 33, "disagree": 0, "too_close_to_tell": 2}, "on_each_pair's_order": {"agree": 571, "disagree": 3, "too_close_to_tell": 21}, "mean_difference": 0.0366, "mean_absolute_difference_as_percent_of_the_mean_size": 5.0, "mean_absolute_difference_in_changes_between_members_as_percent_of_their_mean_size": 5.1}, "CCSD(T) against ωB97M-V": {"on_each_member's_sign": {"agree": 33, "disagree": 0, "too_close_to_tell": 2}, "on_each_pair's_order": {"agree": 566, "disagree": 7, "too_close_to_tell": 22}, "mean_difference": 0.00514, "mean_absolute_difference_as_percent_of_the_mean_size": 4.9, "mean_absolute_difference_in_changes_between_members_as_percent_of_their_mean_size": 5.6}}}]}